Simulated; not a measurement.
{"formula": "Na4NiPd3O8", "space_group": "C2/m", "property": "electric field gradients and quadrupole couplings", "method": {"name": "r²SCAN+U (U = 2.4 eV on Ni)", "program": "our DFT code", "known_error": "In our tests on 74 crystals, none a known magnet or with a U, 83 quadrupole couplings lay typically 10% from the measured ones, but small ones can be far off, and in four salts with nearly degenerate d orbitals Fe's Mössbauer splittings were mostly 1.6 to 3 times too large."}, "notes": ["The gradients are for atoms at rest. Vzz is the tensor's principal value of largest size. A coupling is the size of eQVzz/h, for the isotope's tabulated quadrupole moment Q (Stone, IAEA, INDC(NDS)-0833, 2021). A site's number counts its element's sites in the structure's order.", "The gradient at Ni is less sure than the known error says. In our repeats of gradients over 0.3 × 10²¹ V/m² that passed our other checks, our DFT code's and VASP's sizes differed by over a quarter at 17 of 48 sites of Ni and 12 of 44 of Ir, against 4% of all others.", "The gradients are those of the magnetic state, whose order, uneven filling of the orbitals or slight distortion can give a site a gradient or an asymmetry that the structure's symmetry forbids. Where it makes a site's atoms differ, the largest is given. An NQR line leaves out the hyperfine field of that order, which would split it.", "The remaining notes are on the crystal's structure and ground state.", "In our tests on oxides of divalent Mn or Ni, the gap in r²SCAN with a U was mostly too narrow, by up to 1.8 eV.", "r²SCAN+U can choose the wrong magnetic order, or give one to a crystal that really has none."], "caution": "Some of these results are doubtful; see the notes after them.", "values": {"sites": {"Na1": {"Vzz_1e21_V_per_m2": -2.7, "asymmetry": 0.14, "Vzz_axis": "at 14° to its shortest bond (to O)", "isotope": "23Na", "quadrupole_coupling_size_MHz": 6.78, "highest_NQR_line_MHz": 3.4}, "Na2": {"Vzz_1e21_V_per_m2": -1.44, "asymmetry": 0.92, "Vzz_axis": "at 40° to its shortest bond (to O)", "isotope": "23Na", "quadrupole_coupling_size_MHz": 3.63, "highest_NQR_line_MHz": 2.05}, "Na3": {"Vzz_1e21_V_per_m2": 1.65, "asymmetry": 0.36, "Vzz_axis": "at 90° to its shortest bond (to O)", "isotope": "23Na", "quadrupole_coupling_size_MHz": 4.14, "highest_NQR_line_MHz": 2.12}, "Ni": {"Vzz_1e21_V_per_m2": 10.8, "asymmetry": 0.13, "isotope": "61Ni", "quadrupole_coupling_size_MHz": 42.1, "highest_NQR_line_MHz": 21.1}, "Pd1": {"Vzz_1e21_V_per_m2": null}, "Pd2": {"Vzz_1e21_V_per_m2": null}, "O1": {"Vzz_1e21_V_per_m2": -15.1, "asymmetry": 0.27, "isotope": "17O", "quadrupole_coupling_size_MHz": 9.34, "highest_NQR_line_MHz": 2.76}, "O2": {"Vzz_1e21_V_per_m2": -10.4, "asymmetry": 0.29, "isotope": "17O", "quadrupole_coupling_size_MHz": 6.45, "highest_NQR_line_MHz": 1.9}, "O3": {"Vzz_1e21_V_per_m2": 9.0, "asymmetry": 0.91, "isotope": "17O", "quadrupole_coupling_size_MHz": 5.57, "highest_NQR_line_MHz": 1.5}}}, "structure": {"cell": {"a": 11.444, "b": 6.04, "c": 6.17, "beta": 122.58}, "sites": [["Na", "2a", 0, 0, 0], ["Na", "2b", 0, 0.5, 0], ["Na", "4f", 0.25, 0.25, 0.5], ["Ni", "2c", 0, 0, 0.5], ["Pd", "2d", 0, 0.5, 0.5], ["Pd", "4e", 0.25, 0.25, 0], ["O", "4i", 0.2239, 0, 0.1871], ["O", "4i", 0.2411, 0, 0.7701], ["O", "8j", 0.0381, 0.255, 0.7524]], "relaxed_in": "r²SCAN+U (U = 2.4 eV on Ni)", "starting_structure": "a calculated one from the Alexandria database"}, "ground_state": {"method": "r²SCAN+U", "program": "our DFT code", "energy_above_hull_meV_per_atom": 51, "magnetic_order": "antiferromagnetic"}, "notes_on_the_results": {"notes": ["In 10²¹ V/m², Vzz comes out as −13.5 (asymmetry 0.21) at Pd1 and +4.81 (asymmetry 0.86) at Pd2. That isn't given as a value, since it's what is left of large parts that cancel, on which our codes have disagreed.", "Where the asymmetry is near 1, Vzz's sign and axis say little.", "The remaining notes are on the crystal's structure and ground state.", "The electrons with a U may settle in several states, and this is the lowest that a search found in this cell."]}, "run_times": {"this_property": ["Our DFT code, r²SCAN+U single point with electric field gradients (32 atoms, 108 k-points, spin-polarised): 75 s on 16 vCPUs (Intel Xeon)."]}}